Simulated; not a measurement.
{"series": "Substitutes for C, and its vacancy, at the 30° Shockley partial (C core) in 3C-SiC", "what_changes": "the defect", "about": "These values are gathered from the members' own records, and the series may have further members that aren't given here. A pair of members is compared in the methods that have both. The methods disagree on it if two put it in opposite orders, each by more than any stated margin, and it's otherwise too close to tell if one is within that margin. Signs are counted likewise. A percentage is null where the mean size is within the margin. Agreement between methods doesn't show that they're right.", "quantities": [{"quantity": "the binding energy at the best place found, with the Fermi level at mid-gap unless a note says otherwise, in eV (positive for attraction)", "methods_and_checks": ["Plane-wave PAW DFT, on periodic arrays of dislocations 1 to 4 nm apart. r²SCAN relaxed the structures, and the other methods are single points. This kind of calculation missed its small check against measurements. In Si, r²SCAN binds neutral O 44% and neutral B 90% more strongly than measured, and neutral Au 53% more weakly, though measurements average over sites. A weaker check of sites, mostly against images of nitride alloys, passed with 9 of 10: in eight cases in GaN, AlN and diamond (four from one experiment) r²SCAN puts the solute on the observed side of the core, as its size alone would, and in GaN it picks the dislocation that gathers more Al, but not the one that gathers more Mg. Binding energies in other hosts, and the charge levels, are unchecked."], "members": [{"member": "vacancy", "note": "Its charge is +1 at the core and +2 in the perfect crystal.", "r²SCAN": 2.72, "HSE06": 2.37, "dielectric-dependent r²SCAN hybrid": 2.72}, {"member": "B", "note": "Its charge is 0 at the core and −1 in the perfect crystal.", "r²SCAN": 1.07, "HSE06": 1.12, "dielectric-dependent r²SCAN hybrid": 1.13}, {"member": "N", "note": "Its charge is 0 at the core and +1 in the perfect crystal.", "r²SCAN": 1.23, "HSE06": 0.82, "dielectric-dependent r²SCAN hybrid": 1.21}, {"member": "O", "note": "Its charge is +1 at the core and +2 in the perfect crystal.", "r²SCAN": 2.95, "HSE06": 2.6, "dielectric-dependent r²SCAN hybrid": 2.98}, {"member": "F", "note": "Its charge is +1 at the core and +2 in the perfect crystal. Its record lists doubts.", "r²SCAN": 3.44, "HSE06": 3.17, "dielectric-dependent r²SCAN hybrid": 3.53}, {"member": "Si", "r²SCAN": 2.32, "HSE06": 2.29, "dielectric-dependent r²SCAN hybrid": 2.36}, {"member": "P", "note": "Its charge is +1 at the core and +1 in the perfect crystal.", "r²SCAN": 1.24, "HSE06": 1.24, "dielectric-dependent r²SCAN hybrid": 1.27}, {"member": "S", "note": "Its charge is +1 at the core and +2 in the perfect crystal.", "r²SCAN": 1.37, "HSE06": 1.0, "dielectric-dependent r²SCAN hybrid": 1.33}, {"member": "Cl", "note": "Its charge is +1 at the core and +3 in the perfect crystal.", "r²SCAN": 2.95, "HSE06": 2.47, "dielectric-dependent r²SCAN hybrid": 2.84}], "agreement": {"margin": 0.03, "all methods": {"on_each_member's_sign": {"agree": 9, "disagree": 0}, "on_each_pair's_order": {"agree": 31, "disagree": 3, "too_close_to_tell": 2}}, "HSE06 against r²SCAN": {"on_each_member's_sign": {"agree": 9, "disagree": 0}, "on_each_pair's_order": {"agree": 31, "disagree": 3, "too_close_to_tell": 2}, "mean_difference": -0.246, "mean_absolute_difference_as_percent_of_the_mean_size": 12.0, "mean_absolute_difference_in_changes_between_members_as_percent_of_their_mean_size": 21.2}, "dielectric-dependent r²SCAN hybrid against r²SCAN": {"on_each_member's_sign": {"agree": 9, "disagree": 0}, "on_each_pair's_order": {"agree": 34, "disagree": 0, "too_close_to_tell": 2}, "mean_difference": 0.00889, "mean_absolute_difference_as_percent_of_the_mean_size": 2.2, "mean_absolute_difference_in_changes_between_members_as_percent_of_their_mean_size": 6.4}}}]}